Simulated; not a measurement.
{"formula": "La2OSe2", "space_group": "Cmc2_1", "property": "band gap", "method": {"name": "HSE06, without phonons or spin–orbit coupling, but for the values that name the coupling", "program": "dft", "known_error": "In our tests on 150 semiconductors to which it gave 1 to 4 eV, HSE06 missed the measured gap by 0.3 eV on average, and was up to about 1 eV too narrow in ionic ones."}, "notes": ["HSE06's band edges were sought on its k-mesh, at points where the ground state's bands lie at or near their edges, and where its own levels pointed to a narrower gap. So a place that symmetry doesn't fix is usually taken from those bands, and is only rough.", "In our tests on 16 gaps under 4 eV, HSE06 with the coupling was 0.2 eV narrower than measured on average, and it can be 1 eV narrower in an ionic crystal.", "Coordinates of k are in the reciprocal axes of the conventional cell."], "caution": "The crystal's structure or ground state is in some doubt; see the notes after the results.", "structure": {"cell": {"a": 4.17, "b": 15.932, "c": 7.523}, "sites": [["La", "4a", 0, 0.0586, 0], ["La", "4a", 0, 0.3421, 0.1132], ["O", "4a", 0, 0.0971, 0.6847], ["Se", "4a", 0, 0.2942, 0.4958], ["Se", "4a", 0, 0.4592, 0.8044]], "relaxed_in": "r²SCAN+rVV10", "starting_structure": "a calculated one from the Alexandria database"}, "values": {"band_gap_eV": 2.77, "gap_type": "indirect", "valence_top_at": "near k = (0.25, 0.95, 0.33)", "conduction_bottom_at": "zone-boundary point k = (0, 1, 0)", "least_direct_gap_eV": 2.98, "least_direct_gap_at": "zone-boundary point k = (0, 1, 0)", "band_gap_with_spin_orbit_eV": 2.71}, "ground_state": {"method": "r²SCAN+rVV10", "program": "dft", "energy_above_hull_meV_per_atom": 47, "band_gap_eV": 2.26, "magnetic_order": "none"}, "notes_on_the_results": {"notes": ["The gap with spin–orbit coupling is HSE06's, less the 0.06 eV that the coupling takes from the gap in r²SCAN on this structure.", "The remaining notes are on the crystal's structure and ground state.", "Another structure of this formula, one from the Materials Project in space group P2_1/c, lies 47 meV per atom below the crystal."]}, "run_times": {"this_property": ["HSE06 single point with band energies (10 atoms, 48 k-points, bands at 1 k-point): 33 s on 16 vCPUs (Intel Xeon).", "r²SCAN single point, 2 runs (10 atoms): 17 s (48 k-points) and 39 s (160 k-points) on 4 vCPUs (Intel Xeon).", "r²SCAN single point with band energies, 3 runs (10 atoms, 48 k-points): from 21 s (bands at 15 k-points) to 88 s (bands at 66 k-points) on 4 vCPUs (Intel Xeon), summing to 2.3 min.", "r²SCAN+SOC single point with band energies (10 atoms, 48 k-points, with a search for the band edges over many further k-points): 67 s on 16 vCPUs (Intel Xeon).", "Together these used 40 vCPU-minutes.", "Of these, the runs added for a study of the band edges with spin–orbit coupling (methods run: r²SCAN, r²SCAN+SOC) used 31 vCPU-minutes.", "A calculation may also rest on runs that weren't added for it."]}}